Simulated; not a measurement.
{"formula": "Fe3Co4Al", "space_group": "P4/mmm", "property": "magnetic ground state among collinear orders", "method": {"name": "r²SCAN", "program": "dft", "known_error": "On metals of V to Ni other than oxides and halides in our tests, it told rightly whether a magnet has a net moment or is an antiferromagnet in 82 of 96, made strong magnets' net moments 14% too large on average, and gave moments to 13 of 22 that have no magnetic order. Its competing phases and elements may have used one too. Put on one zero, their energies agreed within 0.13 meV per atom in nine of ten, but about one magnetic run in fifty ended in another state."}, "notes": ["The moments are spins alone, and a site's is that within a sphere whose radius is about 0.4 of its atom's shortest bond.", "A label such as Fe1 counts that element's sites, in the structure's order.", "The polarisation is averaged over about 0.1 eV.", "Moments that are too large can reverse the polarisation's sign, as they do in iron.", "In our tests r²SCAN made most magnetic metals' net moments too large, a few by over half. A weak moment can be several times too large, and even a large one may not be real."], "caution": "Some of these results are doubtful; see the notes after them.", "values": {"magnetic_order": "ferromagnetic", "kind_of_order_is_decided_in_this_method": true, "net_moment_μB_per_formula_unit": 14.95, "magnetisation_T": 1.9, "site_moments_μB": {"Fe1": 3.07, "Fe2": 3.03, "Fe3": 3.03, "Co": 1.7, "Al": -0.09}, "spin_polarisation_at_fermi_level_percent": 74, "list_of_orders": [{"order": "parallel spins", "energy_meV_per_magnetic_atom": 0}, {"order": "spins opposed in none of the Co–Fe1 pairs at 2.44 Å, none of the Co–Fe3 pairs at 2.44 Å, all of the Co–Fe2 pairs at 2.48 Å and none of the Co–Co pairs at 2.78 Å", "energy_meV_per_magnetic_atom": 251}, {"order": "parallel spins on Fe1, Fe2 and Co with Fe3 opposed (0.7 to 3.1 μB on Fe)", "energy_meV_per_magnetic_atom": 261}, {"order": "spins opposed in all of the Co–Fe1 pairs at 2.44 Å, none of the Co–Fe3 pairs at 2.44 Å, none of the Co–Fe2 pairs at 2.48 Å and none of the Co–Co pairs at 2.78 Å", "energy_meV_per_magnetic_atom": 286}]}, "structure": {"cell": {"a": 4.013, "c": 5.683}, "sites": [["Fe", "1a", 0, 0, 0], ["Fe", "1b", 0, 0, 0.5], ["Fe", "1c", 0.5, 0.5, 0], ["Co", "4i", 0, 0.5, 0.2445], ["Al", "1d", 0.5, 0.5, 0.5]], "relaxed_in": "r²SCAN", "starting_structure": "a calculated one from the Alexandria database"}, "ground_state": {"method": "r²SCAN", "program": "dft", "energy_above_hull_meV_per_atom": 0}, "notes_on_the_results": {"notes": ["By their coarse meshes of k-points, the list's energies can be several meV off.", "This is the lowest state found from 17 collinear starts. The list's distances and energies, per Fe or Co atom, are from rougher runs with fewer k-points, on the structure relaxed from parallel spins. With the two compared states relaxed and with the full k-points, the best other state lies 250 meV per Fe or Co atom higher. The list leaves out further states, from +371 up."]}}